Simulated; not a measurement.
{"formula": "YbHAt", "space_group": "P4/nmm", "property": "refractive index and optical absorption", "method": {"name": "r²SCAN+rVV10 by independent particles, moved to HSE06's gap, without excitons, local fields, phonons or spin–orbit coupling", "program": "dft", "known_error": "We have no test on compounds of ytterbium, and in our tests on 54 other crystals with direct gaps over 1.2 eV, it missed the refractive index measured below the gap by 3% on average."}, "notes": ["The onsets share the error of HSE06's gap. In our tests on two compounds of divalent ytterbium, HSE06's gap without spin–orbit coupling was 0.3 and 0.85 eV narrower than the measured one.", "HSE06 puts ytterbium's filled 4f levels too high, so a gap that starts from them is too narrow, and far too narrow with the coupling.", "The remaining notes are on the crystal's structure and ground state.", "Nearly all the compounds of At from which the hull is built are copies of like elements' compounds, so a missing competing phase is likelier than usual.", "r²SCAN puts ytterbium's filled 4f states too high, so the real gap may be much wider than r²SCAN's.", "The ground state's two gaps alone don't show whether spin–orbit coupling has inverted the bands.", "With spin–orbit coupling a gap in r²SCAN+rVV10 is usually too narrow, unless the bands are inverted, so it needn't be nearer the real one than the gap without."], "caution": "Some of these results are doubtful; see the notes after them.", "values": {"refractive_index_at_long_wavelengths": 2.33, "electronic_permittivity": 5.43, "refractive_index_at_589_nm": 2.51, "refractive_index_at_589_nm_by_polarisation": {"across c": 2.54, "along c": 2.46}, "birefringence_at_long_wavelengths": 0.052, "birefringence_at_589_nm": 0.08, "abbe_number": null, "onset_of_direct_absorption_at_1_per_μm_eV": 2.41, "onset_above_band_gap_eV": 0.21, "onset_of_direct_absorption_at_10_per_μm_eV": 3.09, "direct_absorption_at_589_nm_per_μm": 0, "efficiency_of_an_ideal_solar_cell_0.5_μm_thick_by_direct_absorption_percent": 12.6}, "structure": {"origin_choice": 2, "cell": {"a": 4.013, "c": 8.939}, "sites": [["Yb", "2c", 0.25, 0.25, 0.1262], ["H", "2a", 0.75, 0.25, 0], ["At", "2c", 0.25, 0.25, 0.6839]], "relaxed_in": "r²SCAN+rVV10", "starting_structure": "a guess, made by putting other elements into another crystal's structure, with its cell estimated from like compounds, by learned potentials and a fit to DFT's volumes"}, "ground_state": {"method": "r²SCAN+rVV10", "program": "dft", "energy_above_hull_meV_per_atom": 0, "magnetic_order": "none"}, "notes_on_the_results": {"notes": ["The shift to HSE06's gap, of 1.88 eV, is probably set by d or f levels. It would then be false for the other transitions, and this spectrum far from the real one.", "Every transition is moved up by 1.88 eV, which makes the least direct gap 2.37 eV, as in HSE06. The band gap in HSE06 is 2.20 eV, and without phonons nothing is absorbed between the two.", "The transition across r²SCAN+rVV10's least direct gap, at M, is weak: its Kane energy 2|p|²/m is 0.04 eV, as a mean over polarisations (0.05 across c and 0.01 along c). Several states lie at each end, and the Kane energy is summed over those at one end. No transition at that point up to 3.0 eV higher has a mean Kane energy of 1 eV.", "Some polarisation reaches 1 per μm at 2.39 eV, and at 2.57 eV all of them do, a spread of 0.18 eV. By axis, it is first reached at 2.39 eV across c and 2.57 eV along c.", "Up to 9 eV, the mean ε₂, smoothed by 0.1 eV, has peaks of 5.1 at 3.5 eV and 9.8 at 7.2 eV.", "The mean index rises by 0.2414 from 656 to 486 nm, for an Abbe number of 6.3, which doesn't count, since the crystal absorbs at or near those wavelengths.", "Sunlight (AM1.5G) offers 10.7 mA/cm² above the band gap of 2.20 eV, of which a film 500 nm thick on a mirror, with no reflection at its front, absorbs 7.2 by direct transitions. With only the radiative loss of a perfect absorber with that gap, a film's efficiency would be 12.6%. That is as uncertain as the absorption near the edge.", "The shift exceeds the gap that it corrects, so the strength of the absorption near the edge is uncertain. Local fields would lower the index and the absorption most for light polarised perpendicular to its layers. In our tests on four layered semiconductors, that index less the one within the layers was 0.2 to 0.6 too high, so a large birefringence may be half the real one, and a small one many times too small or of the wrong sign. If p, d or f levels of At form a band edge, spin–orbit coupling mixes them, which can brighten a weak or forbidden transition, though not one that parity forbids, and can shrink the spread between polarisations. r²SCAN+rVV10 misplaces the f levels of Yb, so the transitions from or to them are unreliable.", "Spin–orbit coupling, which is left out, narrows the least direct gap by 0.62 eV, and may move the onsets by as much. The absorption at 589 nm could then be much stronger. A solar cell's efficiency could be far from this one.", "The remaining notes are on the crystal's structure and ground state.", "One compound that might be among its lowest competing phases, Yb₆At₁₃ (structure by analogy, space group P-1, with 38 atoms in its primitive cell), went uncalculated, so the energy above the hull may be too low.", "r²SCAN binds trivalent Yb too weakly, by about 0.6 eV for each Yb atom beyond its usual error, and divalent YbCl₂ by 0.4, in our tests against measurement. Spin–orbit coupling, left out unless a result names it, is strong in At. In our r²SCAN tests it raised four astatides' formation energies by 0.2 eV per At atom, lowered KAtF₄'s by as much, and narrowed the astatides' gaps by up to 0.9 eV."]}, "run_times": {"this_property": ["HSE06 single point with band energies (6 atoms, 147 k-points, bands at 7 k-points): 2.5 min on 16 vCPUs (Intel Xeon).", "r²SCAN+rVV10 single point with independent-particle optics, 2 runs (6 atoms, 216 k-points): 33 s (1 k-point for the optics, 19 empty bands) and 3.4 min (38 empty bands, k·p interpolation between the k-points) on 4 vCPUs (Intel Xeon).", "Together these used 56 vCPU-minutes."]}}